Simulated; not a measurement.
{"formula": "VMoNi", "space_group": "P4/nmm", "property": "plasma frequency and Fermi velocity", "method": {"name": "r²SCAN", "program": "The DFT code and BoltzTraP2 26.3.1", "known_error": "In our tests on 28 metals, its plasma frequencies missed the measured ones by 13% in the median and were mostly too high, most of all in the magnets Fe and FeSn, at 1.7 and 2.6 times the measured."}, "notes": ["BoltzTraP2 interpolated the bands from 243 irreducible k-points. The sums over the Fermi surface are at 300 K, without spin–orbit coupling. The plasma frequency is Drude's, unscreened. All electrons are taken to have one mean free path λ, which isn't calculated. Correlations that make electrons heavier are left out."], "structure": {"origin_choice": 2, "cell": {"a": 3.048, "c": 8.467}, "sites": [["V", "2c", 0.25, 0.25, 0.2203], ["Mo", "2c", 0.25, 0.25, 0.5928], ["Ni", "2c", 0.25, 0.25, 0.9217]], "relaxed_in": "r²SCAN", "starting_structure": "a calculated one from the Alexandria database"}, "values": {"plasma_frequency_eV": 4.45, "rms_fermi_velocity_1e5_m_per_s": 3.84, "resistivity_times_mean_free_path_1e-16_ohm_m2": 10.4, "lowest_plasma_frequency_eV": 4.26, "highest_plasma_frequency_eV": 4.55, "resistivity_times_mean_free_path_along_best_axis_1e-16_ohm_m2": 9.59, "resistivity_times_mean_free_path_along_worst_axis_1e-16_ohm_m2": 12.5}, "ground_state": {"method": "r²SCAN", "program": "dft", "energy_above_hull_meV_per_atom": 61, "magnetic_order": "none"}, "notes_on_the_results": {"notes": ["The plasma frequency is 4.55 eV in the ab plane and 4.26 along c, with a root mean square of 4.45. On their own k-mesh, these sums have 0.68 states per eV and atom at the Fermi level.", "The resistivity times λ is 9.59 × 10⁻¹⁶ Ω m² in the ab plane and 12.5 along c, with a harmonic mean of 10.4."]}, "run_times": {"this_property": ["r²SCAN single point with band energies, 3 runs (6 atoms, 588 k-points): from 13 s (bands at 105 k-points) to 19 s (bands at 243 k-points) on 4 vCPUs (AMD EPYC), summing to 49 s.", "BoltzTraP2, band interpolation and Boltzmann transport, 2 runs (6 atoms, 6 bands): 4 s (105 irreducible k-points) and 4 s (243 irreducible k-points) on 4 vCPUs (Intel Xeon).", "Together these used 3.8 vCPU-minutes."]}}